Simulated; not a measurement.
{"formula": "Na4Pa3NpN8", "space_group": "R-3m", "property": "magnetic ordering temperature, exchange couplings and magnons", "method": {"name": "r²SCAN fit to collinear orders' energies, with a classical Monte Carlo", "program": "The DFT code and UppASD 6.0.2", "known_error": "Our tests had too few crystals with such spins to give its error."}, "notes": ["These values belong to the calculated collinear order, which may well not be the real one, and another order would have others.", "The couplings are from the energies of collinear orders, with the relaxed crystal held. 6 runs were made, in cells of up to 32 atoms. The k-meshes have 36 to 49 points. The order's distortion, which is averaged out of the structure, is left out of these runs too. It lowers the calculated order, so the model can understate that order's stability and its ordering temperature.", "The Curie–Weiss temperature is much rougher than an ordering temperature, and can have the wrong sign where couplings compete.", "With the same couplings, quantum spins S would have mean-field and Curie–Weiss temperatures (S + 1)/S times as large as these classical ones.", "The remaining notes are on the crystal's structure and ground state.", "Few compounds of Pa have been made, so a missing competing phase is likelier than usual.", "A partly filled 5f shell has several states in r²SCAN, and a calculation can end in one that is up to 0.1 eV per atom above the lowest, with another gap and another ranking of the magnetic orders.", "The ground state's moments on neptunium are the spins alone, without the orbital moments that spin–orbit coupling brings. The real moments on neptunium, and their order, may be quite different, or they may vanish.", "r²SCAN puts the filled 5f levels of neptunium too high and the empty ones too low, so the real gap may be much wider than r²SCAN's.", "With spin–orbit coupling a gap in r²SCAN is usually too narrow, so it needn't be nearer the real one than the gap without.", "r²SCAN can choose the wrong magnetic order, or give one to a crystal that really has none."], "caution": "Some of these results are doubtful; see the notes after them.", "structure": {"cell": {"a": 7.116, "c": 16.859}, "sites": [["Na", "3a", 0, 0, 0], ["Na", "9e", 0.5, 0, 0], ["Pa", "9d", 0.5, 0, 0.5], ["Np", "3b", 0, 0, 0.5], ["N", "6c", 0, 0, 0.2279], ["N", "18h", 0.1651, 0.8349, 0.5611]], "relaxed_in": "r²SCAN", "starting_structure": "a calculated one from the Alexandria database"}, "values": {"curie_temperature_K": null}, "ground_state": {"method": "r²SCAN", "program": "dft", "energy_above_hull_meV_per_atom": 12, "magnetic_order": "ferromagnetic", "kind_of_order_is_decided_in_this_method": false}, "notes_on_the_results": {"notes": ["The fit is too poor for any of the figures below to be given as a value. Such a misfit comes from couplings of more than two spins, from orbitals that are filled differently in different orders, or from longer couplings than could be fitted.", "They are fitted to E = −Σ J e·e over pairs of unit vectors, so a positive J favours parallel spins. There are 2 couplings, out to 7.1 Å, which take in those of longer bonds. Of the couplings, 1 is too small to tell from none, and taken as none. The fit misses the energies by 0.76 meV per spin, where those energies span 2.4 meV per spin. The spins are Np 2.0 μB, by the orders' net moments. Spin–orbit coupling is left out, and the functional describes the f moments of Np badly, so what follows may be far from the truth.", "The chief couplings in meV, each with the first atom's number of such neighbours: Np–Np +0.38 (6 at 7.12 Å).", "All of one atom's couplings add up to: Np +2.25 meV.", "In the model this order is stable against every small turn, so no spiral, canting or other order lies lower.", "In a classical Monte Carlo (UppASD) it orders at 4.0 K, against 8.7 K in mean field. In one direction its order has next to no stiffness, since its layers or chains are hardly coupled or since couplings cancel, and a lone layer or chain of such spins never quite orders. So the Monte Carlo's figure is only an estimate: the temperature at which the order spreads across the finite sample that was simulated, or across one of its layers. Whether and where the real crystal orders would depend on its anisotropy and on quantum fluctuations, which are left out. The Curie–Weiss temperature is +8.7 K for these classical spins.", "Magnons, by UppASD's linear spin-wave theory without anisotropy: their band is 3.4 meV wide, and some spins twist almost freely, at least in one direction, so no stiffness is given for the long waves.", "The remaining notes are on the crystal's structure and ground state.", "A distortion to a lower symmetry strains the crystal by up to 1.0% and shifts atoms by up to 0.07 Å, which is averaged out in the structure that is given."]}, "run_times": {"this_property": ["r²SCAN single point, 6 runs (32 atoms, spin-polarised): from 48 s to 87 s (both of those: 48 k-points) on 16 vCPUs (Intel Xeon), summing to 7.4 min.", "UppASD, classical Heisenberg Monte Carlo temperature scan with the model's ground state and spin waves (2 spins and 6 couplings per cell, supercells of some thousands of spins): 25 s on 16 vCPUs (AMD EPYC).", "Together these used 2.1 vCPU-hours."]}}